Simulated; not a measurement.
{"formula": "Ti3NiRh2Ga3", "space_group": "P-62m", "property": "plasma frequency and Fermi velocity", "method": {"name": "r²SCAN", "program": "The DFT code and BoltzTraP2 26.3.1", "known_error": "In our tests on 28 metals, its plasma frequencies missed the measured ones by 13% in the median and were mostly too high, most of all in the magnets Fe and FeSn, at 1.7 and 2.6 times the measured."}, "notes": ["BoltzTraP2 interpolated the bands from 336 irreducible k-points. The sums over the Fermi surface are at 300 K, without spin–orbit coupling. The plasma frequency is Drude's, unscreened. All electrons are taken to have one mean free path λ, which isn't calculated. Correlations that make electrons heavier are left out."], "structure": {"cell": {"a": 7.059, "c": 3.012}, "sites": [["Ti", "3f", 0.3852, 0, 0], ["Ni", "1a", 0, 0, 0], ["Rh", "2d", "1/3", "2/3", 0.5], ["Ga", "3g", 0.7295, 0, 0.5]], "relaxed_in": "r²SCAN", "starting_structure": "a calculated one from the Open Quantum Materials Database"}, "values": {"plasma_frequency_eV": 1.49, "rms_fermi_velocity_1e5_m_per_s": 2.52, "resistivity_times_mean_free_path_1e-16_ohm_m2": 56.8, "lowest_plasma_frequency_eV": 0.79, "highest_plasma_frequency_eV": 2.33, "resistivity_times_mean_free_path_along_best_axis_1e-16_ohm_m2": 24.4, "resistivity_times_mean_free_path_along_worst_axis_1e-16_ohm_m2": 170}, "ground_state": {"method": "r²SCAN", "program": "dft", "energy_above_hull_meV_per_atom": 0, "magnetic_order": "none"}, "notes_on_the_results": {"notes": ["The plasma frequency is 0.79 eV in the ab plane and 2.33 along c, with a root mean square of 1.49. On their own k-mesh, these sums have 0.19 states per eV and atom at the Fermi level.", "The resistivity times λ is 170 × 10⁻¹⁶ Ω m² in the ab plane and 24.4 along c, with a harmonic mean of 56.8."]}, "run_times": {"this_property": ["r²SCAN single point with band energies (9 atoms, 468 k-points, bands at 64 k-points): 21 s on 4 vCPUs (AMD EPYC).", "r²SCAN single point with band energies, 4 runs (9 atoms, 468 k-points): from 11 s (bands at 168 k-points) to 28 s (bands at 320 k-points) on 16 vCPUs (AMD EPYC), summing to 79 s.", "BoltzTraP2, band interpolation and Boltzmann transport, 3 runs (9 atoms, 6 bands): from 3 s (64 irreducible k-points) to 7 s (336 irreducible k-points) on 4 vCPUs (Intel Xeon), summing to 13 s.", "Together these used 23 vCPU-minutes."]}}